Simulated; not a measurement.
{"what": "The passage of one Rh atom through monolayer 1H-NbS₂ with one S vacancy in the upper face.", "series": ["Metals through monolayer 1H-NbS₂ with one S vacancy in the upper face (the metal changes)", "Rh through openings in monolayer 1H-NbS₂ (the opening changes)", "Rh through sheets with one chalcogen vacancy in the upper face (the sheet changes)"], "method": "Plane-wave PAW DFT in our DFT code, with a smooth cutoff about 450 eV, Gaussian smearing of 0.1 eV, a dipole correction and a search for lower electronic states at each minimum and top. Structures, and every value that names no other method, are from rev-vdW-DF2 on a shifted 2×2 k-mesh, at its own lattice constant. The values of r²SCAN+rVV10, RPBE are single points at those structures, and not their own minima or saddles. RPBE has no dispersion. In our tests r²SCAN+rVV10 made cells of this sheet magnetic with no guest, which is probably false and makes that method's values noisy. Each value under energies includes the change that rev-vdW-DF2 gave on a shifted 4×4 k-mesh. The periodic cell is neutral, with one guest, and the sheet free-standing, with no substrate, metal film or field. Energies are static, with no zero-point or thermal terms, and with collinear spin and no spin–orbit coupling.", "search": "The learned potential PET-MAD-S 1.6 proposed the structures: it dropped the atom on up to ten spots of each face (or of one, where they're alike) and put it at 16 random places in the sheet, all within 2.5 Å of the defect's middle, and relaxed 14 ways through, of which 3 had their minima relaxed in DFT. The minima and tops given here were then relaxed in rev-vdW-DF2, with every atom free and the cell fixed, the tops by a climbing elastic band. The atom was also dropped into the widest channel, and straight over the potential's best landing, in rev-vdW-DF2 itself. The path is the lowest over all those hops, which may be joined through copies by symmetry. Hops that looked far lower than the highest weren't climbed. No path was tried on which the atom stays behind in place of one of the sheet's, so a lower route may exist. The landings and the path were chosen on the coarser k-mesh. In choosing the deepest minimum, two more within 0.15 eV of the lowest were also compared on the finer one.", "lab_check": "The barriers are unchecked, as we found no measured one for a metal's passage through a known opening. Against related measurements, mostly on supported sheets or bulk crystals, r²SCAN+rVV10 missed two of our marks. Taking a top under the free atom's energy plus 0.3 eV as passable, it gave 4 of 5 reported outcomes (3 of them inferred with DFT's help), but not the only one that was blocked, Au at bilayer silica. For K on graphene it gave a binding 46% (0.46 eV) stronger, and a height just over 7% lower, than those on graphite, against marks of 25% and 7%. It met our marks on 6 bond lengths in graphene's holes (1.2% off on average; 4 are EXAFS fits of N-doped carbon powders) and on adatoms' sites and magnetism (5 of 6 right, but not Co's site).", "known_errors": "The search can miss a lower path or minimum. A second one, with other random starts and twice the effort, moved 5 of 58 random cases' barriers by over 0.1 eV: one down by 0.4 eV (53%), and four up by 8 to 14%. Another learned potential led DFT to a barrier over 0.1 eV lower in 2 of 27 (by 4 to 5%), and to such a deeper minimum in 1 of 28 (by 7% of its binding). Cells about twice as large moved 10 barriers by 0.05 eV on average (1.5% of their mean, but 45% of the smallest), and their binding energies by up to 7%, though the cases that depend most on the k-mesh weren't among them. In 4 cases VASP, on the same structures, differed by up to 0.02 eV in the barrier (at most 8%) and up to 0.13 eV in the binding energy (29% of that one).", "definitions": "A minimum counts if the guest has pulled none of the sheet's atoms from its place and lies within 3.3 Å of the defect's axis, or else only where no other was found. A landing is the lowest such one that an atom dropped from that side relaxed into, which can lie within the sheet, or at which the proposed paths stopped at over 2.1 Å from the middle on that side, if the way from there has the same top. A barrier is the path's top over that landing, so it leaves out the energy to get away again afterwards. The binding energy is the free atom's and the empty sheet's, less that of the deepest minimum that counts, which needn't lie on the path. A height is over the sheet's middle plane, as that lies about the atom. The solid metal is fcc Rh.", "empty_sheet": {"cell": "Nb16S31", "unstrained_lattice_constant_A": 3.332, "faces_are_alike": false, "widest_straight_channel_radius_to_the_nuclei_A": 1.91, "cell_moment_muB": {"rev-vdW-DF2": 0.0, "r²SCAN+rVV10": 0.02, "RPBE": 0.0}, "work_function_of_the_upper_face_eV": 6.08, "about": "This is the lowest form that was found from starts near the plain cut. One whose atoms have hopped to other sites could be lower.", "largest_move_as_the_opening_relaxed_A": 0.56}, "free_atom_moment_muB": {"rev-vdW-DF2": 3.0, "r²SCAN+rVV10": 3.0, "RPBE": 3.0}, "outcome": "A trap lies on the path, out of which the atom has to climb about 1.7 eV in rev-vdW-DF2, more than the barrier from above. On the way from below the atom meets a trap, out of which it has to climb about 1.7 eV in rev-vdW-DF2, more than the barrier from that side.", "energies": {"barrier_from_above_eV": {"rev-vdW-DF2": 1.41, "r²SCAN+rVV10": 1.64, "RPBE": 1.38}, "barrier_from_below_eV": {"rev-vdW-DF2": 1.33, "r²SCAN+rVV10": 1.51, "RPBE": 1.33}, "binding_energy_eV": {"rev-vdW-DF2": 5.41, "r²SCAN+rVV10": 5.08, "RPBE": 4.24}, "top_over_the_free_atom_eV": {"rev-vdW-DF2": -3.77, "r²SCAN+rVV10": -3.26, "RPBE": -2.7}, "top_over_the_deepest_minimum_eV": {"rev-vdW-DF2": 1.64, "r²SCAN+rVV10": 1.82, "RPBE": 1.54}, "deepest_minimum_over_the_solid_metal_eV": {"rev-vdW-DF2": 0.7}, "top_over_the_solid_metal_eV": {"rev-vdW-DF2": 2.34}, "deepest_minimum_over_an_adatom_on_the_perfect_sheet_eV": {"rev-vdW-DF2": -0.51, "r²SCAN+rVV10": -0.96, "RPBE": -0.48}, "top_over_an_adatom_on_the_perfect_sheet_eV": {"rev-vdW-DF2": 1.13, "r²SCAN+rVV10": 0.86, "RPBE": 1.06}}, "agreement": {"barrier_from_above": "The 3 functionals span 0.26 eV (18% of rev-vdW-DF2's value), and agree on the sign.", "binding_energy": "The 3 functionals span 1.17 eV (22% of rev-vdW-DF2's value), and agree on the sign.", "top_over_the_free_atom": "The 3 functionals span 1.07 eV (28% of rev-vdW-DF2's value), and agree on the sign."}, "landing_from_above": {"height_A": 1.57, "nearest_neighbours_A": {"Nb": [2.5, 2.5, 2.5]}, "guest_hirshfeld_moment_muB": 0.0, "guest_bader_charge_e": -0.45, "largest_move_of_a_sheet_atom_A": 0.65, "cell_moment_muB": {"rev-vdW-DF2": 0.0, "r²SCAN+rVV10": 1.02, "RPBE": 0.73}, "work_function_of_the_upper_face_eV": 6.07}, "landing_from_below": {"height_A": -1.98, "nearest_neighbours_A": {"S": [2.19, 2.3, 2.3], "Nb": [2.71, 2.72, 2.92]}, "guest_hirshfeld_moment_muB": 0.0, "guest_bader_charge_e": 0.01, "largest_move_of_a_sheet_atom_A": 0.24, "cell_moment_muB": {"rev-vdW-DF2": 0.0, "r²SCAN+rVV10": 2.22, "RPBE": 0.0}, "work_function_of_the_upper_face_eV": 6.05}, "deepest_minimum": {"height_A": 1.05, "nearest_neighbours_A": {"S": [2.33], "Nb": [2.49, 2.64, 2.64]}, "guest_hirshfeld_moment_muB": 0.0, "guest_bader_charge_e": -0.2, "largest_move_of_a_sheet_atom_A": 0.52, "cell_moment_muB": {"rev-vdW-DF2": 0.0, "r²SCAN+rVV10": 0.25, "RPBE": 0.32}, "work_function_of_the_upper_face_eV": 6.0}, "top_of_the_path": {"height_A": -0.69, "nearest_neighbours_A": {"S": [2.29, 2.38, 2.46], "Nb": [2.61, 2.67, 2.71]}, "guest_hirshfeld_moment_muB": 0.0, "guest_bader_charge_e": -0.1, "sheet_bonds_opened": ["Nb–S from 2.38 to 3.69 Å", "Nb–S from 2.43 to 3.06 Å", "Nb–S from 2.49 to 4.37 Å"], "sheet_bonds_made": ["Nb–S from 3.93 to 2.45 Å"], "largest_move_of_a_sheet_atom_A": 1.8, "cell_moment_muB": {"rev-vdW-DF2": 0.0, "r²SCAN+rVV10": 0.95, "RPBE": 0.0}, "work_function_of_the_upper_face_eV": 5.88, "energy_of_bending_the_sheet_alone_eV": 2.66}, "path": {"about": "From above to below, in rev-vdW-DF2, without the finer mesh. Energies count from the landing from above, and the images' include the smearing's entropy.", "steps": [{"minimum_eV": 0.0, "height_A": 1.57, "nearest_neighbours_A": {"Nb": [2.5, 2.5, 2.5]}}, {"hop": "climbed", "top_eV": 0.79, "images_height_A": [1.57, 0.97, 1.05, 1.04, 1.04, 0.95, 0.59, 0.42], "images_eV": [0.0, -0.2, -0.21, -0.02, 0.59, 0.64, 0.81, 0.55], "images_cell_moment_muB": [0, 0, 0, 0, 0, 0, 0, 0], "its_dips_relaxed": [{"minimum_eV": -0.23, "height_A": 1.05, "nearest_neighbours_A": {"S": [2.33], "Nb": [2.49, 2.64, 2.64]}}]}, {"minimum_eV": 0.53, "height_A": 0.42, "nearest_neighbours_A": {"S": [2.31, 2.33, 2.34, 2.38], "Nb": [2.63, 2.84, 3.09, 3.18]}}, {"hop": "climbed", "top_eV": 0.99, "images_height_A": [0.42, 0.51, 0.71, 0.62, 0.56, 0.36], "images_eV": [0.56, 0.71, 0.99, 0.76, 0.61, 0.53], "images_cell_moment_muB": [0, 0, 0, 0, 0, 0]}, {"minimum_eV": 0.52, "height_A": 0.36, "nearest_neighbours_A": {"S": [2.3, 2.38, 2.39, 2.39], "Nb": [2.69, 2.92, 2.93]}}, {"hop": "climbed", "top_eV": 1.44, "images_height_A": [0.36, -0.1, -0.69, -1.2, -1.4, -1.45, -1.35, -1.19, -1.22], "images_eV": [0.53, 1.45, 1.46, 1.34, 1.19, 0.41, -0.08, -0.17, -0.2], "images_cell_moment_muB": [0, 0, 0, 0, 0, 0, 0, 0, 0]}, {"minimum_eV": -0.22, "height_A": -1.22, "nearest_neighbours_A": {"S": [2.35], "Nb": [2.56, 2.56, 2.58]}}, {"hop": "climbed", "top_eV": 0.25, "images_height_A": [-1.22, -1.19, -1.37, -1.64, -1.98], "images_eV": [-0.21, -0.18, -0.09, 0.26, 0.1], "images_cell_moment_muB": [0, 0, 0, 0, 0]}, {"minimum_eV": 0.1, "height_A": -1.98, "nearest_neighbours_A": {"S": [2.19, 2.3, 2.3], "Nb": [2.71, 2.72, 2.92]}}], "crosses_this_far_from_the_axis_A": 1.6, "higher_paths_tops_eV": [1.69]}, "structures": {"about": "Cartesian positions in Å, from rev-vdW-DF2, of the guest and of 24 of the sheet's atoms about its way.", "cell": [[13.329, 0.0, 0.0], [-6.664, 11.543, 0.0], [0.0, 0.0, 17.0]], "empty": ["Nb -1.89 1.09 -0.05", "S 0.00 0.00 -1.00", "Nb -3.37 3.80 0.00", "S -1.65 2.89 1.57", "S -1.70 2.93 -1.62", "Nb 0.01 -2.19 -0.06", "S 1.67 -2.87 1.56", "S 1.69 -2.93 -1.63", "Nb 1.90 1.09 -0.06", "S 3.32 -0.01 1.56", "S 3.38 0.00 -1.63", "Nb 0.00 3.83 -0.02", "S 1.65 2.88 1.57", "S 1.69 2.93 -1.63", "Nb 3.33 -1.92 -0.03", "S -4.97 -2.87 1.56", "S -4.99 -2.88 -1.57", "Nb -4.98 1.02 0.00", "S -3.33 -0.01 1.57", "S -3.38 0.00 -1.62", "Nb -1.61 -4.82 0.00", "Nb -3.31 -1.92 -0.02", "S -1.67 -2.87 1.57", "S -1.69 -2.93 -1.63"], "landing_from_above": ["Rh 0.00 0.00 1.50", "Nb -1.69 0.98 -0.06", "S 0.00 0.00 -1.65", "Nb -3.35 3.87 0.01", "S -1.63 2.86 1.54", "S -1.65 2.93 -1.57", "Nb 0.00 -1.95 -0.06", "S 1.66 -2.84 1.54", "S 1.71 -2.89 -1.57", "Nb 1.69 0.98 -0.06", "S 3.30 -0.01 1.55", "S 3.36 -0.03 -1.57", "Nb 0.01 3.91 -0.01", "S 1.64 2.87 1.55", "S 1.66 2.92 -1.57", "Nb 3.39 -1.95 -0.01", "S -5.00 -2.89 1.60", "S -5.03 -2.90 -1.58", "Nb -5.04 0.94 0.01", "S -3.29 -0.01 1.54", "S -3.35 -0.04 -1.57", "Nb -1.70 -4.84 0.01", "Nb -3.39 -1.96 -0.01", "S -1.66 -2.85 1.54", "S -1.71 -2.89 -1.57"], "landing_from_below": ["Rh -1.44 -0.84 -2.03", "Nb -1.93 1.08 -0.18", "S 0.16 0.08 -0.85", "Nb -3.33 3.83 0.02", "S -1.62 2.82 1.54", "S -1.69 2.97 -1.65", "Nb -0.03 -2.22 -0.17", "S 1.64 -2.82 1.54", "S 1.73 -2.96 -1.65", "Nb 1.95 1.14 0.13", "S 3.39 -0.04 1.66", "S 3.38 0.04 -1.53", "Nb -0.01 3.84 0.00", "S 1.66 2.96 1.66", "S 1.72 2.92 -1.53", "Nb 3.32 -1.92 0.00", "S -4.95 -2.85 1.52", "S -5.05 -2.92 -1.67", "Nb -5.05 1.01 -0.01", "S -3.32 -0.04 1.44", "S -3.55 0.07 -1.78", "Nb -1.65 -4.87 -0.01", "Nb -3.40 -1.96 -0.18", "S -1.69 -2.86 1.45", "S -1.70 -3.11 -1.78"], "deepest_minimum": ["Rh 0.39 0.24 1.06", "Nb -1.86 1.05 -0.05", "S -0.01 0.00 -1.23", "Nb -3.38 3.82 0.06", "S -1.64 2.87 1.58", "S -1.70 2.93 -1.58", "Nb -0.01 -2.12 -0.03", "S 1.67 -2.85 1.59", "S 1.68 -2.93 -1.58", "Nb 2.05 1.18 -0.56", "S 3.23 0.05 1.41", "S 3.54 -0.15 -1.78", "Nb -0.01 3.86 -0.02", "S 1.65 2.77 1.41", "S 1.64 3.14 -1.78", "Nb 3.35 -1.95 -0.02", "S -4.99 -2.88 1.62", "S -5.01 -2.89 -1.53", "Nb -5.00 0.99 0.04", "S -3.32 -0.01 1.59", "S -3.40 -0.02 -1.58", "Nb -1.65 -4.84 0.04", "Nb -3.35 -1.94 0.02", "S -1.67 -2.87 1.59", "S -1.71 -2.93 -1.57"], "top_of_the_path": ["Rh -1.42 -0.40 -0.94", "Nb -2.47 1.98 -1.10", "S 0.01 0.02 0.80", "Nb -3.69 4.03 0.78", "S -1.62 2.87 0.95", "S -1.09 2.96 -2.57", "Nb -0.01 -2.27 0.33", "S 1.78 -2.89 1.79", "S 1.65 -2.96 -1.39", "Nb 1.89 1.03 -0.21", "S 3.29 0.05 1.52", "S 3.39 -0.13 -1.67", "Nb 0.12 3.88 -0.45", "S 1.63 2.90 1.31", "S 1.88 2.86 -1.84", "Nb 3.34 -1.95 0.06", "S -5.00 -2.92 1.51", "S -5.03 -2.92 -1.67", "Nb -5.15 0.85 0.02", "S -3.21 0.07 1.17", "S -3.55 -0.07 -1.96", "Nb -1.67 -4.86 0.02", "Nb -3.43 -2.01 -0.12", "S -1.82 -2.99 1.68", "S -1.53 -2.77 -1.58"]}, "run_times": ["relaxation with rev-vdW-DF2 in our DFT code (3 atoms): 11 s on 8 vCPUs (AMD EPYC).", "starting structures, relaxed by the learned potential PET-MAD-S 1.6 (47 atoms): 49 s on 4 vCPUs (AMD EPYC).", "rev-vdW-DF2 relaxations in our DFT code, with searches for lower electronic states, 31 runs (47 to 48 atoms): 53 to 431 s each on 16 vCPUs (AMD EPYC, Intel Xeon).", "a search for resting places and paths, by the learned potential PET-MAD-S 1.6 (48 atoms): 1,224 s on 8 vCPUs (AMD EPYC).", "rev-vdW-DF2 climbing elastic band in our DFT code, with a search for lower electronic states at its top, 12 runs (48 atoms): 344 to 1,078 s each on 16 vCPUs (AMD EPYC, Intel Xeon).", "single points in our DFT code, with searches for lower electronic states, by rev-vdW-DF2, r²SCAN+rVV10, RPBE, 8 runs (1 to 48 atoms): 40 to 4,729 s each on 16 vCPUs (AMD EPYC, Intel Xeon).", "single points in our DFT code, with searches for lower electronic states, by rev-vdW-DF2 (47 atoms): 69 s on 16 vCPUs (AMD EPYC).", "rev-vdW-DF2 relaxation of the solid metal in our DFT code (1 atoms): 13 s on 8 vCPUs (AMD EPYC)."]}